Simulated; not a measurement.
{"formula": "Sc2PdCuGa4", "space_group": "Amm2", "property": "plasma frequency and Fermi velocity", "method": {"name": "r²SCAN", "program": "The DFT code and BoltzTraP2 26.3.1", "known_error": "In our tests on 28 metals, its plasma frequencies missed the measured ones by 13% in the median and were mostly too high, most of all in the magnets Fe and FeSn, at 1.7 and 2.6 times the measured."}, "notes": ["BoltzTraP2 interpolated the bands from 264 irreducible k-points. The sums over the Fermi surface are at 300 K, without spin–orbit coupling. The plasma frequency is Drude's, unscreened. All electrons are taken to have one mean free path λ, which isn't calculated. Correlations that make electrons heavier are left out."], "values": {"plasma_frequency_eV": 3.28, "rms_fermi_velocity_1e5_m_per_s": 4.74, "resistivity_times_mean_free_path_1e-16_ohm_m2": 24.7, "lowest_plasma_frequency_eV": 2.33, "highest_plasma_frequency_eV": 3.72, "resistivity_times_mean_free_path_along_best_axis_1e-16_ohm_m2": 19.2, "resistivity_times_mean_free_path_along_worst_axis_1e-16_ohm_m2": 40.4}, "structure": {"cell": {"a": 6.405, "b": 4.183, "c": 9.737}, "sites": [["Sc", "2a", 0, 0, 0], ["Sc", "2b", 0.5, 0, 0.1642], ["Pd", "2a", 0, 0, 0.2859], ["Cu", "2b", 0.5, 0, 0.8786], ["Ga", "4c", 0.2051, 0, 0.7107], ["Ga", "4c", 0.3036, 0, 0.4542]], "relaxed_in": "r²SCAN", "starting_structure": "a calculated one from the Open Quantum Materials Database"}, "ground_state": {"method": "r²SCAN", "program": "dft", "energy_above_hull_meV_per_atom": 4, "magnetic_order": "none"}, "notes_on_the_results": {"notes": ["The plasma frequency is 3.72 eV along b, 3.60 along c and 2.33 along a, with a root mean square of 3.28. On their own k-mesh, these sums have 0.30 states per eV and atom at the Fermi level.", "The resistivity times λ is 19.2 × 10⁻¹⁶ Ω m² along b, 22.5 along c and 40.4 along a, with a harmonic mean of 24.7."]}, "run_times": {"this_property": ["r²SCAN single point with band energies (8 atoms, 320 k-points, bands at 108 k-points): 25 s on 4 vCPUs (AMD EPYC).", "r²SCAN single point with band energies, 2 runs (8 atoms, 320 k-points): 16 s (bands at 264 k-points) and 17 s (bands at 320 k-points) on 16 vCPUs (AMD EPYC).", "BoltzTraP2, band interpolation and Boltzmann transport, 2 runs (8 atoms, 6 bands): 6 s (264 irreducible k-points) and 7 s (108 irreducible k-points) on 4 vCPUs (AMD EPYC).", "Together these used 11 vCPU-minutes."]}}